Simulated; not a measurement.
{"material": "amorphous SiO₂/largely crystalline HfO₂ with an oxide layer of 50% Pr and 50% Zr", "family": "dipole layers between amorphous silica and largely crystalline hafnia", "design": {"dopant": "Zr", "codopant": "Pr", "share": 50}, "added_cations_1e14_per_cm2": {"Pr": 3.63, "Zr": 3.63}, "method": "Learned potentials made this structure. NEP89 quenched the two films, and PET-MAD relaxed them, and then, with every mass set to 25 u, melted the middle of the stack at 5000 K, held it at 3200 K for 4.5 ps, cooled it to 1400 K in 9 ps and then to 100 K, and relaxed it. r²SCAN in our DFT code at 500 eV (PAW, Γ point, dipole correction) then relaxed it for up to 12 steps, towards 0.12 eV/Å. Atoms tagged 0 stayed where the potentials put them, and those tagged 2 moved as one body. The undoped stacks' and crystalline oxides' values were calculated beforehand in our DFT code, with the same PAW files. A threshold shift is the vacuum step of a blank, which is the same stack with a layer of HfO₂, less this stack's. The learned potential is poor for open 4f shells, so it melted La in place of Pr, and only the DFT relaxation tells the two apart. There Pr is trivalent, with its 4f electrons held in the core, so their levels are left out of the gap.", "check_against_measurements": "This method missed its check: for six elements, differences between mean shifts were 0.32 V off, where 0.25 was allowed and predicting no change gives 0.44. That supports a large change's direction, and not its size. The other quantities are unchecked. No measured shift was compared for Pr. No measured shift was compared for Zr.", "limits": "There is no silicon channel, gate metal or fixed charge, and the layer was put at the interface by hand. The potentials have no explicit long-range electrostatics. PET-MAD's energies favour large dipoles more than r²SCAN's do, so it probably exaggerates differences between layers. The slab's free faces can set its gap. The melt's height is fixed by an assumed volume for each oxide, which the added thickness mostly repeats.", "note": "This is one small glass. Its step scatters from glass to glass by 0.6 to 1.2 V, depending on the layer, so only the mean of many is a prediction. A state's shares are as our DFT code divides it among the atoms, and another division would give other shares.", "caution": "Some of these results are doubtful; see the notes after them.", "zero_of_the_shifts": "The blank only adds HfO₂ to HfO₂, which should shift nothing, yet its vacuum step lies 0.26 ± 0.05 V from that of the stack with no layer, for an unknown cause. So the zero of these shifts is unsure by about that much, and those from the blank were mostly more negative than the measured ones.", "threshold_shift_of_all_cells_V": {"mean": -0.477, "standard_error": 0.066, "cells": 127, "mean_from_the_stack_with_no_layer": -0.214}, "r2SCAN": {"vacuum_step_hafnia_less_silica_eV": 0.111, "slab_gap_eV": 3.684, "highest_filled_state_shares": {"O": 0.95, "Si": 0.0, "Hf": 0.05, "Zr": 0.0, "Pr": 0.0}, "lowest_empty_state_shares": {"O": 0.32, "Si": 0.01, "Hf": 0.06, "Zr": 0.58, "Pr": 0.03}, "threshold_shift_V": -1.695, "largest_force_left_eV_per_angstrom": 0.116, "dopants": {"Pr": {"effective_coordination_number": 5.8, "oxygen_bond_angstrom": 2.419, "share_of_its_oxygens_on_Si": 0.52, "share_of_its_oxygens_on_Hf": 0.57}, "Zr": {"effective_coordination_number": 5.37, "oxygen_bond_angstrom": 2.1, "share_of_its_oxygens_on_Si": 0.17, "share_of_its_oxygens_on_Hf": 0.78}}, "Si_O_Si_bridges": 42, "oxygens_on_one_Si": 12, "O_O_bonds": 0}, "structure_from_the_learned_potentials": {"cell_angstrom": [10.5, 10.5, 29.0], "elements": "O O Si O O O O Si O O O Si O O O Si O Si Si O O O O O O O Si O Si Si O O O Si O O Si O Si O Si O O O O Si O O Si O Si O O O O Si O O Si O O Si Si O O Si Si O Si Si O O O Hf O Hf O Hf Hf Hf Hf Hf O O O O O Hf O O O O O O O Hf O Hf O Hf O Hf O O Hf O Hf O Hf O O O Hf O O O O Hf O O O O O Hf O Hf Hf O O O Hf O Hf O O O O Hf O Hf O O O O Zr O O Zr O Zr O O O O O O Pr O Pr O Pr O O Zr Pr O", "tags": "0111011001111001111101001101100101010000011001100000110001111011000011011112221212222212111212112221222111221211112221221212112112111111222221211111111111111111111111", "positions_angstrom": [[8.967, 6.445, 8.121], [9.846, 3.016, 14.386], [2.371, 2.842, 11.592], [5.061, 6.679, 9.756], [9.405, 0.626, 8.007], [1.27, 0.576, 14.824], [9.324, 5.086, 10.315], [9.169, 3.607, 6.252], [5.308, 5.463, 5.294], [4.452, 10.247, 15.072], [7.231, 0.087, 12.894], [10.37, 10.286, 14.52], [3.396, 7.702, 11.512], [7.286, 8.563, 7.885], [1.901, 3.538, 7.534], [0.786, 0.309, 11.815], [8.378, 0.365, 10.505], [2.042, 4.369, 8.917], [9.527, 10.437, 9.445], [2.762, 9.481, 9.594], [4.008, 9.13, 7.374], [3.633, 4.699, 9.055], [6.119, 5.39, 7.726], [0.86, 5.498, 8.794], [10.218, 4.856, 17.963], [8.298, 2.494, 12.305], [3.455, 10.267, 8.369], [9.229, 6.572, 12.714], [3.227, 9.253, 11.109], [6.698, 5.622, 6.174], [3.082, 10.198, 5.212], [0.383, 0.305, 10.27], [2.336, 0.606, 7.546], [7.559, 1.129, 11.722], [7.866, 4.524, 5.827], [4.547, 10.162, 11.307], [9.377, 0.523, 6.38], [7.292, 7.122, 5.818], [1.704, 3.716, 5.932], [3.676, 7.601, 5.078], [1.979, 0.696, 5.951], [10.135, 10.361, 12.878], [5.851, 7.271, 12.278], [3.804, 6.419, 7.258], [4.608, 0.813, 8.892], [3.666, 4.908, 13.392], [6.239, 1.659, 10.908], [8.884, 2.026, 5.928], [8.414, 7.812, 8.796], [9.402, 3.874, 7.837], [4.685, 5.792, 8.449], [0.396, 0.261, 5.803], [1.72, 3.606, 10.335], [3.7, 2.116, 11.081], [2.661, 4.949, 5.369], [9.754, 5.168, 8.742], [0.123, 4.007, 5.57], [1.31, 1.776, 12.205], [8.328, 3.135, 13.816], [4.25, 5.239, 11.907], [8.178, 7.412, 10.396], [7.172, 8.71, 6.251], [9.442, 6.528, 11.109], [1.978, 9.698, 12.083], [8.358, 9.813, 5.882], [4.127, 9.036, 5.757], [3.829, 6.07, 5.675], [2.122, 2.226, 5.375], [4.726, 6.702, 11.352], [4.813, 1.084, 10.515], [5.762, 9.239, 5.585], [9.602, 8.889, 9.005], [0.119, 1.112, 19.208], [6.298, 4.091, 15.719], [1.14, 9.917, 17.568], [3.806, 9.39, 22.387], [0.305, 5.508, 23.867], [2.053, 1.553, 23.49], [5.528, 10.152, 19.453], [7.302, 4.146, 22.397], [5.289, 5.473, 19.802], [2.055, 6.805, 23.495], [9.044, 5.556, 21.915], [7.306, 7.954, 23.922], [9.042, 0.305, 21.904], [0.304, 7.951, 23.918], [10.5, 8.691, 14.795], [0.304, 4.142, 22.392], [2.85, 2.152, 16.291], [0.381, 9.334, 20.265], [5.539, 1.679, 19.301], [5.557, 8.275, 22.106], [7.14, 4.394, 20.172], [2.053, 5.555, 21.912], [10.406, 6.774, 19.896], [0.471, 8.086, 16.829], [7.302, 2.701, 23.919], [7.304, 9.392, 22.387], [9.051, 3.029, 22.103], [9.094, 5.169, 19.677], [9.053, 8.275, 22.103], [0.303, 9.391, 22.388], [7.299, 0.259, 23.861], [0.527, 4.33, 20.308], [7.286, 7.604, 17.032], [3.733, 0.262, 17.991], [9.05, 1.555, 23.489], [5.552, 3.029, 22.106], [1.971, 0.025, 19.57], [5.556, 5.558, 21.913], [3.755, 9.576, 20.242], [6.075, 9.016, 17.836], [0.632, 3.032, 18.75], [2.401, 1.989, 19.374], [3.806, 0.256, 23.86], [2.056, 3.026, 22.1], [0.304, 2.699, 23.912], [9.14, 8.358, 19.829], [5.551, 0.306, 21.902], [3.805, 7.95, 23.917], [7.897, 6.776, 18.999], [2.054, 8.276, 22.103], [3.744, 4.421, 20.333], [5.556, 6.805, 23.5], [4.629, 4.419, 14.58], [7.114, 2.851, 18.555], [5.552, 1.552, 23.49], [7.755, 1.029, 17.83], [2.381, 4.269, 18.172], [0.296, 0.258, 23.86], [9.583, 4.814, 16.078], [0.129, 2.386, 16.823], [2.016, 5.761, 19.589], [9.242, 8.957, 17.855], [9.314, 6.766, 16.302], [3.886, 6.656, 19.044], [7.301, 5.509, 23.877], [9.053, 6.806, 23.499], [3.801, 2.698, 23.919], [3.804, 4.142, 22.394], [2.051, 0.303, 21.907], [7.286, 8.605, 15.341], [3.804, 5.508, 23.869], [1.59, 6.87, 17.87], [2.913, 10.37, 16.144], [7.315, 9.352, 20.245], [5.348, 4.222, 18.227], [1.295, 2.782, 15.152], [2.358, 8.319, 15.863], [9.644, 0.588, 17.554], [0.413, 7.181, 10.994], [7.878, 4.018, 17.01], [7.971, 4.662, 14.42], [9.221, 0.344, 15.476], [5.621, 2.415, 16.705], [2.891, 6.174, 13.993], [6.546, 0.375, 15.614], [7.081, 2.445, 14.598], [7.6, 8.261, 13.126], [2.592, 3.667, 13.023], [3.473, 6.345, 16.51], [1.057, 4.727, 15.485], [6.04, 6.162, 16.408], [3.926, 2.572, 18.099], [1.135, 7.372, 13.091], [9.014, 3.09, 19.203]]}, "structure_after_r2SCAN": {"cell_angstrom": [10.5, 10.5, 29.0], "elements": "O O Si O O O O Si O O O Si O O O Si O Si Si O O O O O O O Si O Si Si O O O Si O O Si O Si O Si O O O O Si O O Si O Si O O O O Si O O Si O O Si Si O O Si Si O Si Si O O O Hf O Hf O Hf Hf Hf Hf Hf O O O O O Hf O O O O O O O Hf O Hf O Hf O Hf O O Hf O Hf O Hf O O O Hf O O O O Hf O O O O O Hf O Hf Hf O O O Hf O Hf O O O O Hf O Hf O O O O Zr O O Zr O Zr O O O O O O Pr O Pr O Pr O O Zr Pr O", "tags": "0111011001111001111101001101100101010000011001100000110001111011000011011112221212222212111212112221222111221211112221221212112112111111222221211111111111111111111111", "positions_angstrom": [[8.967, 6.445, 8.121], [9.635, 3.031, 14.295], [2.269, 2.781, 11.52], [5.048, 6.691, 9.741], [9.405, 0.626, 8.007], [1.079, 0.458, 14.63], [9.32, 5.073, 10.306], [9.169, 3.607, 6.252], [5.308, 5.463, 5.294], [4.23, 10.128, 14.795], [7.156, 0.014, 12.806], [10.161, 10.219, 14.353], [3.361, 7.669, 11.489], [7.286, 8.563, 7.885], [1.901, 3.538, 7.534], [0.719, 0.259, 11.752], [8.317, 0.28, 10.435], [2.035, 4.37, 8.906], [9.512, 10.405, 9.417], [2.748, 9.463, 9.57], [4.008, 9.13, 7.374], [3.623, 4.701, 9.05], [6.119, 5.39, 7.726], [0.86, 5.498, 8.794], [10.031, 4.683, 17.713], [8.26, 2.426, 12.168], [3.455, 10.267, 8.369], [9.289, 6.532, 12.688], [3.19, 9.217, 11.09], [6.698, 5.622, 6.174], [3.082, 10.198, 5.212], [0.374, 0.303, 10.197], [2.336, 0.606, 7.546], [7.509, 1.059, 11.644], [7.866, 4.524, 5.827], [4.501, 10.131, 11.298], [9.377, 0.523, 6.38], [7.292, 7.122, 5.818], [1.704, 3.716, 5.932], [3.676, 7.601, 5.078], [1.979, 0.696, 5.951], [9.992, 10.284, 12.697], [5.831, 7.234, 12.259], [3.804, 6.419, 7.258], [4.608, 0.813, 8.892], [3.54, 4.845, 13.272], [6.186, 1.637, 10.879], [8.884, 2.026, 5.928], [8.414, 7.812, 8.796], [9.402, 3.874, 7.837], [4.685, 5.792, 8.449], [0.396, 0.261, 5.803], [1.652, 3.539, 10.254], [3.617, 2.058, 11.06], [2.661, 4.949, 5.369], [9.754, 5.168, 8.742], [0.123, 4.007, 5.57], [1.211, 1.731, 12.165], [8.142, 3.108, 13.655], [4.238, 5.192, 11.846], [8.192, 7.412, 10.393], [7.172, 8.71, 6.251], [9.478, 6.517, 11.086], [1.92, 9.666, 12.038], [8.358, 9.813, 5.882], [4.127, 9.036, 5.757], [3.829, 6.07, 5.675], [2.122, 2.226, 5.375], [4.701, 6.678, 11.341], [4.763, 1.055, 10.518], [5.762, 9.239, 5.585], [9.619, 8.868, 8.959], [-0.106, 0.948, 19.018], [6.085, 4.006, 15.562], [0.927, 9.782, 17.339], [3.544, 9.176, 22.099], [0.042, 5.294, 23.579], [1.791, 1.339, 23.202], [5.272, 9.999, 19.189], [7.039, 3.932, 22.109], [5.05, 5.278, 19.527], [1.792, 6.591, 23.207], [8.782, 5.342, 21.627], [7.044, 7.739, 23.634], [8.78, 0.091, 21.616], [0.042, 7.737, 23.63], [10.224, 8.621, 14.6], [0.041, 3.928, 22.104], [2.702, 2.006, 16.038], [0.13, 9.131, 19.981], [5.313, 1.54, 19.069], [5.294, 8.061, 21.818], [6.892, 4.181, 19.876], [1.79, 5.341, 21.624], [10.134, 6.576, 19.636], [0.247, 7.951, 16.628], [7.039, 2.486, 23.631], [7.041, 9.178, 22.099], [8.788, 2.815, 21.815], [8.838, 4.974, 19.376], [8.791, 8.061, 21.815], [0.04, 9.176, 22.1], [7.036, 0.044, 23.573], [0.273, 4.147, 20.037], [7.03, 7.484, 16.812], [3.565, 0.112, 17.725], [8.787, 1.341, 23.201], [5.29, 2.815, 21.818], [1.721, -0.16, 19.327], [5.293, 5.343, 21.625], [3.503, 9.392, 19.958], [5.815, 8.852, 17.595], [0.439, 2.852, 18.51], [2.186, 1.798, 19.093], [3.543, 0.042, 23.572], [1.793, 2.812, 21.812], [0.042, 2.485, 23.624], [8.879, 8.17, 19.578], [5.289, 0.092, 21.614], [3.542, 7.736, 23.629], [7.64, 6.596, 18.725], [1.792, 8.062, 21.815], [3.52, 4.196, 20.038], [5.293, 6.59, 23.212], [4.377, 4.276, 14.504], [6.887, 2.654, 18.269], [5.289, 1.337, 23.202], [7.502, 0.826, 17.544], [2.165, 4.122, 17.903], [0.033, 0.044, 23.572], [9.399, 4.714, 15.848], [-0.001, 2.184, 16.609], [1.763, 5.594, 19.349], [9.012, 8.828, 17.629], [9.119, 6.655, 16.078], [3.64, 6.475, 18.824], [7.038, 5.295, 23.589], [8.79, 6.592, 23.211], [3.538, 2.484, 23.631], [3.542, 3.928, 22.106], [1.788, 0.089, 21.619], [7.122, 8.535, 15.158], [3.541, 5.294, 23.581], [1.357, 6.744, 17.676], [2.729, 10.212, 15.906], [7.049, 9.154, 19.973], [5.105, 4.093, 17.888], [1.144, 2.683, 14.977], [2.088, 8.156, 15.589], [9.415, 0.447, 17.37], [0.415, 7.198, 10.916], [7.684, 3.949, 16.811], [7.722, 4.626, 14.214], [8.996, 0.3, 15.261], [5.476, 2.248, 16.486], [2.792, 6.12, 13.858], [6.36, 0.287, 15.322], [6.876, 2.389, 14.367], [7.637, 8.202, 13.026], [2.445, 3.66, 12.887], [3.198, 6.094, 16.332], [0.925, 4.627, 15.321], [5.767, 6.072, 16.187], [3.722, 2.408, 17.862], [1.123, 7.423, 13.072], [8.798, 2.871, 18.893]]}, "notes_on_the_results": {"known_limit": "Where our DFT code holds a lanthanide's 4f shell in the core, it uses pslibrary's PAW files with an added f projector. That projector was set by agreement with VASP, so a repeat in VASP isn't wholly independent. "}, "run_times": ["melt and quench of 2 cells with the learned potential PET-MAD, 64 runs (166 atoms): 2,256 to 5,454 s each on 4 vCPUs (AMD EPYC, Intel Xeon).", "r²SCAN relaxation in our DFT code, 128 runs (166 atoms): 138 to 1,035 s each on 16 vCPUs (AMD EPYC, Intel Xeon).", "HSE06 single point in our DFT code, 4 runs (166 atoms): 427 to 1,024 s each on 16 vCPUs (AMD EPYC, Intel Xeon)."]}